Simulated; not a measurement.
{"title": "In dissolved in Os", "series": ["Guests in Os, on the host's site", "In in elemental metals, on the host's site"], "method": "Plane-wave PAW DFT in our DFT code, in a neutral periodic cell of the ideal crystal, of fixed size, at 0 K, with no zero-point energy or spin–orbit coupling. The learned potential PET-OMat-S 1.0 proposed starting structures, and gives none of the values. r²SCAN relaxed them with quicker settings: a 3×3×2 k-mesh, a smearing of 0.2 eV, coarser grids, larger cores for a host's late metals, and plane waves that fade out around 390 eV. r²SCAN's energies are single points at those structures, on a 6×6×5 mesh (interpolated from a coarser one) with that cutoff at 570 eV and a search for lower electronic and magnetic states, and are extrapolated from a smearing of 0.1 eV to none. PBEsol, RPBE and optB86b-vdW gave single points on the coarse mesh, with spin only where r²SCAN has moments and with those structures stretched to each one's own lattice, and take r²SCAN's correction for the mesh.", "definitions": "A solution energy is that of putting one guest atom in the crystal, and is positive where that costs energy. The guest comes from body-centred tetragonal In. A removed host atom joins the host. A relaxation volume is by how much the defect would swell the crystal at a fixed shape (which the bulk modulus also assumes), from the cell's pressure. The strain energy is roughly what that swelling would take off the solution energy, and hasn't been taken off. A route's highest saddle includes the making of any vacancy, and so is its activation energy in equilibrium, along its easiest direction. Routes and sites that aren't listed aren't compared, and may be lower.", "known_errors": "These solution energies haven't been checked against measurements. In metals, solutes' activation energies by vacancies were on average 6% off the measured ones, and their differences 74%. That misses our mark for the differences. In tests, a final mesh 1.6 times as dense moved 9 solution energies by 0.03 eV on average (0.9% of their size, and 0.06 eV at most). Cells of twice the size moved 15 solution energies by 0.05 eV on average (1.4% of their size, and 0.19 eV at most). VASP in our DFT code's place moved 9 solution energies by 0.01 eV on average (0.3% of their size, and 0.03 eV at most).", "host": {"name": "Os", "structure": "hexagonal close-packed", "space_group": "P6_3/mmc (194)", "r²SCAN lattice constants, Å": [2.738, 2.738, 4.318], "r²SCAN bulk modulus, GPa": 427, "supercell": "96 sites, at least 10.95 Å from their images"}, "sites": {"on the Os site": {"solution energy, eV": {"r²SCAN": 2.06, "PBEsol": 2.15, "RPBE": 2.25, "optB86b-vdW": 2.13}, "agreement": "r²SCAN, PBEsol, RPBE and optB86b-vdW put it from 2.06 to 2.25 eV, a spread of 9% of r²SCAN's value.", "in r²SCAN": {"guest's nearest atoms' distances, Å": {"Os": [2.75, 2.75, 2.75, 2.75, 2.75, 2.75, 2.8, 2.8, 2.8, 2.8, 2.8, 2.8]}, "guest's Bader charge, e": 0.78, "guest's Bader volume, Å³": 12.2, "guest's moment, μB": 0.0, "relaxation volume, Å³": 5.1, "those distances in the perfect crystal, Å": {"Os": [2.68, 2.68, 2.68, 2.68, 2.68, 2.68, 2.74, 2.74, 2.74, 2.74, 2.74, 2.74]}, "guest's distance from the site, Å": 0.0, "largest move of a host atom, Å": 0.07, "strain energy of the fixed cell, eV": 0.03, "atoms around the guest (x y z from it, Å)": "Os 1.40 -0.81 2.23; Os -1.40 -0.81 2.23; Os 0.00 1.61 2.23; Os -1.40 -0.81 -2.23; Os 0.00 1.61 -2.23; Os 1.40 -0.81 -2.23; Os 1.39 -2.42 0.00; Os 1.40 2.42 0.00; Os -1.39 -2.42 0.00; Os -2.80 0.01 0.00; Os -1.40 2.42 0.00; Os 2.80 0.01 0.00"}}}, "compared": {"each route's highest saddle over the guest on its lowest site, eV": {"by vacancies": {"r²SCAN": 5.82, "PBEsol": 6.06, "RPBE": 5.42, "optB86b-vdW": 5.76}}}, "run_times": ["r²SCAN relaxation of the perfect supercell, in our DFT code (96 atoms): 90 s on 16 vCPUs (AMD EPYC).", "r²SCAN single points at the full cutoff, on the fine mesh with a search for lower electronic states, and on the coarse mesh, in our DFT code (96 atoms): 1,762 s on 16 vCPUs (AMD EPYC).", "single points in PBEsol, RPBE, optB86b-vdW, in our DFT code (96 atoms): 238 s on 8 vCPUs (AMD EPYC).", "relaxations of a reference crystal or molecule in each functional, in our DFT code, 4 runs (2 atoms): 12 to 25 s each on 8 vCPUs (AMD EPYC, AMD EPYC 9755, Intel Xeon 6975P-C).", "a search for single sites' forms with the learned potential PET-OMat-S 1.0, which only proposes structures (96 atoms): 32 s on 4 vCPUs (AMD EPYC).", "r²SCAN relaxations of one site, in our DFT code (96 atoms): 180 s on 8 vCPUs (AMD EPYC 9755).", "r²SCAN single points at the full cutoff, on the fine mesh with a search for lower electronic states, and on the coarse mesh, in our DFT code (96 atoms): 50 s on one H100.", "single points in PBEsol, RPBE, optB86b-vdW, in our DFT code (96 atoms): 13 s on one H100."]}